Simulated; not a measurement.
{"formula": "SrYCuS3", "space_group": "P2_1/m", "property": "phonon spectrum", "method": {"name": "harmonic phonons by finite displacements in r²SCAN", "program": "The DFT code for the forces and phonopy 4.13 for the interpolation, with our own scripts for the force constants and sums", "known_error": "In our tests of r²SCAN on insulators without moments, the highest optical frequency at Γ, without any longitudinal shift, was typically 1.3% from the measured one (91 crystals) and the entropy at 298 K 1.2% (62), with nine in ten within about 6 and 4%, but one soft polar mode was 30% too low."}, "notes": ["The force constants are from frozen waves at 8 distinct wavevectors, on a superlattice that is at least 7 Å across.", "The LO–TO splitting is from Born charges and ε∞ found by perturbation theory with r²SCAN.", "The optical frequencies at Γ are without the shift of the longitudinal modes.", "On a superlattice under 10 Å across the displacements may be off by 5% or more, since it has few of the long waves on which they rest.", "The sums over the modes are given whether or not the crystal survives to each temperature, and leave out anharmonicity and thermal expansion.", "An instability between the calculated wavevectors could be missed, as could a weak one to a uniform strain.", "The Debye temperature is that of a Debye spectrum with the same mean frequency, and can lie far from the usual one, which rests on the sound waves.", "The dispersion's lines are in the reciprocal axes of the conventional cell, and run from Γ up to the wave that doubles the primitive cell. A point with * is interpolated, which is least sure for the lowest branches, and can make a real mode imaginary. At ζ = 0 the longitudinal modes have their shift for that direction. On a superlattice under 10 Å across, a low mode with * can be off by half or more, as one was in our test of HfVGe.", "Wavevectors q are in the reciprocal axes of the conventional cell.", "The remaining notes are on the crystal's structure and ground state.", "r²SCAN puts Cu's and Ag's filled d levels too high, so such a compound's gap is typically 0.6 to 1.1 eV too narrow, and can close."], "caution": "The crystal's structure or ground state is in some doubt; see the notes after the results.", "values": {"has_imaginary_modes": false, "highest_frequency_cm-1": 326, "optical_frequencies_at_gamma_cm-1": [63, 71, 75, 80, 90, 90, 106, 112, 113, 115, 124, 124, 139, 154, 178, 180, 195, 210, 210, 212, 220, 221, 225, 228, 231, 241, 252, 257, 263, 283, 286, 302, 309], "highest_longitudinal_frequency_at_gamma_cm-1": 324, "frequencies_at_zone_boundary_cm-1": {"q = (1/2, 0, 1/2)": [38, 54, 71, 76, 82, 82, 93, 94, 99, 100, 106, 107, 114, 120, 128, 135, 142, 165, 178, 188, 207, 212, 214, 222, 223, 224, 228, 238, 241, 249, 266, 272, 297, 299, 319, 320], "q = (0, 0, 1/2)": [40, 50, 50, 56, 75, 83, 84, 88, 89, 104, 110, 110, 111, 122, 122, 127, 157, 175, 177, 205, 208, 214, 219, 219, 222, 225, 228, 239, 255, 262, 262, 269, 290, 293, 307, 320], "q = (1/2, 0, 0)": [46, 53, 58, 65, 65, 91, 91, 99, 100, 104, 105, 107, 114, 117, 124, 131, 141, 163, 178, 206, 209, 216, 216, 222, 223, 228, 228, 240, 243, 255, 264, 282, 286, 298, 311, 326], "q = (1/2, 1/2, 0)": [82, 82, 89, 89, 94, 94, 104, 104, 110, 110, 113, 113, 130, 130, 149, 149, 174, 174, 207, 207, 221, 221, 226, 226, 236, 236, 254, 254, 263, 263, 266, 266, 276, 276, 295, 295], "q = (0, 1/2, 0)": [82, 82, 89, 89, 95, 95, 102, 102, 109, 109, 115, 115, 123, 123, 142, 142, 183, 183, 207, 207, 221, 221, 228, 228, 241, 241, 249, 249, 261, 261, 268, 268, 274, 274, 298, 298], "q = (1/2, 1/2, 1/2)": [84, 84, 90, 90, 94, 94, 104, 104, 107, 107, 113, 113, 125, 125, 155, 155, 175, 175, 207, 207, 224, 224, 226, 226, 238, 238, 253, 253, 257, 257, 268, 268, 277, 277, 295, 295], "q = (0, 1/2, 1/2)": [84, 84, 89, 89, 93, 93, 103, 103, 108, 108, 111, 111, 127, 127, 139, 139, 187, 187, 204, 204, 221, 221, 233, 233, 237, 237, 248, 248, 255, 255, 269, 269, 282, 282, 296, 296]}, "dispersion_cm-1": {"(ζ, 0, 0)": {"ζ = 0": [0, 0, 0, 63, 73, 75, 80, 90, 90, 106, 112, 113, 115, 124, 125, 139, 161, 177, 180, 210, 210, 212, 212, 221, 225, 226, 229, 241, 244, 252, 263, 276, 283, 301, 309, 324], "ζ = 1/4*": [29, 33, 45, 66, 72, 81, 84, 92, 94, 102, 110, 111, 115, 124, 126, 132, 152, 173, 178, 206, 210, 213, 218, 219, 225, 227, 228, 238, 245, 254, 263, 281, 283, 299, 310, 325], "ζ = 1/2": [46, 53, 58, 65, 65, 91, 91, 99, 100, 104, 105, 107, 114, 117, 124, 131, 141, 163, 178, 206, 209, 216, 216, 222, 223, 228, 228, 240, 243, 255, 264, 282, 286, 298, 311, 326]}, "(0, ζ, 0)": {"ζ = 0": [0, 0, 0, 63, 71, 75, 80, 90, 90, 107, 112, 113, 115, 124, 124, 139, 154, 180, 185, 195, 210, 210, 220, 221, 225, 229, 231, 241, 252, 257, 263, 283, 286, 302, 305, 309], "ζ = 1/4*": [57, 62, 75, 80, 81, 97, 100, 103, 106, 116, 120, 121, 122, 126, 136, 139, 151, 165, 202, 205, 211, 219, 223, 227, 234, 235, 248, 250, 251, 254, 257, 268, 277, 292, 298, 306], "ζ = 1/2": [82, 82, 89, 89, 95, 95, 102, 102, 109, 109, 115, 115, 123, 123, 142, 142, 183, 183, 207, 207, 221, 221, 228, 228, 241, 241, 249, 249, 261, 261, 268, 268, 274, 274, 298, 298]}, "(0, 0, ζ)": {"ζ = 0": [0, 0, 0, 63, 71, 75, 80, 90, 90, 106, 112, 113, 118, 124, 127, 139, 157, 177, 180, 209, 210, 210, 212, 221, 225, 228, 229, 241, 246, 252, 263, 283, 285, 288, 309, 321], "ζ = 1/4*": [26, 27, 50, 61, 67, 73, 82, 89, 91, 108, 110, 113, 116, 121, 127, 132, 157, 177, 177, 207, 209, 211, 216, 221, 225, 225, 228, 239, 250, 257, 262, 276, 289, 291, 308, 321], "ζ = 1/2": [40, 50, 50, 56, 75, 83, 84, 88, 89, 104, 110, 110, 111, 122, 122, 127, 157, 175, 177, 205, 208, 214, 219, 219, 222, 225, 228, 239, 255, 262, 262, 269, 290, 293, 307, 320]}}, "density_of_states": {"bin_width_cm-1": 20, "percent_of_modes": [0, 0, 2, 6, 12, 15, 7, 4, 4, 2, 9, 13, 10, 8, 6, 3, 0]}, "mean_frequency_cm-1": 178, "mean_frequency_by_element_cm-1": {"Sr": 112, "Y": 152, "Cu": 113, "S": 230}, "debye_temperature_of_the_mean_frequency_K": 341, "widest_gap_cm-1": 0, "zero_point_energy_meV_per_atom": 33.1, "vibrational_free_energy_meV_per_atom": {"50 K": 33, "100 K": 29, "200 K": 11, "298 K": -17, "600 K": -148, "1000 K": -380}, "vibrational_entropy_J_per_K_mol_atoms": {"50 K": 3.1, "100 K": 10.5, "200 K": 23.4, "298 K": 32.4, "600 K": 49.2, "1000 K": 61.8}, "isochoric_heat_capacity_J_per_K_mol_atoms": {"50 K": 6.7, "100 K": 15.0, "200 K": 21.4, "298 K": 23.2, "600 K": 24.5, "1000 K": 24.8}, "isochoric_specific_heat_at_298_K_J_per_g_K": 0.415, "mean_on_site_force_constant_N_per_m": {"Sr": 72, "Y": 142, "Cu": 57, "S": 106}, "rms_displacement_along_one_axis_at_298_K_Å": {"Sr": 0.096, "Y": 0.082, "Cu": 0.117, "S": 0.089}, "rms_displacement_along_one_axis_at_0_K_Å": {"Sr": 0.044, "Y": 0.039, "Cu": 0.052, "S": 0.051}, "rms_displacement_by_axis_at_298_K_Å": {"Sr": {"a": 0.096, "b": 0.085, "c": 0.102}, "Y": {"a": 0.084, "b": 0.075, "c": 0.089}, "Cu": {"a": 0.125, "b": 0.121, "c": 0.105}, "S": {"a": 0.092, "b": 0.086, "c": 0.088}}}, "structure": {"cell": {"a": 8.273, "b": 3.923, "c": 8.63, "beta": 103.63}, "sites": [["Sr", "2e", 0.187, 0.25, 0.2363], ["Y", "2e", 0.6718, 0.25, 0.1689], ["Cu", "2e", 0.0833, 0.25, 0.587], ["S", "2e", 0.1065, 0.25, 0.8618], ["S", "2e", 0.5624, 0.25, 0.8371], ["S", "2e", 0.7879, 0.25, 0.4881]], "relaxed_in": "r²SCAN", "starting_structure": "a calculated one from the Open Quantum Materials Database"}, "ground_state": {"method": "r²SCAN", "program": "dft", "energy_above_hull_meV_per_atom": 22, "magnetic_order": "none"}, "notes_on_the_results": {"notes": ["The zone's boundary is listed only where a wave doubles the cell. The softest mode there has 41% of its kinetic energy on Cu, 31% on S and 25% on Y.", "The spectrum has no gap wider than 6 cm⁻¹.", "The remaining notes are on the crystal's structure and ground state.", "The crystal lies 22 meV per atom above another structure of this formula, one built by analogy with a form of SrGdCuS₃, in space group Pnma."]}, "run_times": {"this_property": ["r²SCAN single point, 97 runs: from 12 s (12 atoms, 192 k-points) to 2.5 min (24 atoms, 96 k-points) on 16 vCPUs, summing to 1.8 h.", "r²SCAN DFPT permittivity and Born charges with their ground state (12 atoms, 80 k-points, further k-points of its own for the field's response): 1.8 min on 16 vCPUs (Intel Xeon).", "phonopy, phonon spectrum and thermal properties from given force constants (12 atoms): 3 s on 4 vCPUs (AMD EPYC).", "phonopy, phonon density of states from given force constants (12 atoms): 2 s on 4 vCPUs (AMD EPYC).", "phonopy, phonon dispersion from given force constants (12 atoms): 1 s on 4 vCPUs (AMD EPYC).", "Together these used 30 vCPU-hours."]}}